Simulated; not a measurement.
{"formula": "Na5SiP3", "space_group": "P2_1/c", "property": "elastic stiffness", "method": {"name": "r²SCAN, from the stresses under strains of about 1% with the atoms relaxed, at 0 K", "program": "dft", "known_error": "In our tests of r²SCAN on semiconductors and insulators without moments, the bulk modulus was typically 6% from the measured one (167 crystals), and the shear modulus 4%, mostly too high (57)."}, "notes": ["The constants are the independent ones, in Voigt's notation, with x along a and y in the plane of a and b.", "The first three moduli are a polycrystal's, as Hill's means of Reuss's and Voigt's bounds, and they give the sound speeds and the Debye temperature. The hydrostatic bulk modulus is a single crystal's, in the limit of zero pressure. The minimum conductivity is Cahill's estimate of what vibrations alone would carry in the same solid fully disordered, at high temperature, and isn't the crystal's.", "An elastically stable crystal can still have unstable vibrations.", "The remaining notes are on the crystal's structure and ground state.", "The gap in r²SCAN is typically 20 to 30% too narrow, by our tests."], "structure": {"cell": {"a": 7.892, "b": 7.275, "c": 15.196, "beta": 120.67}, "sites": [["Na", "4e", 0.0541, 0.0076, 0.2427], ["Na", "4e", 0.2434, 0.5268, 0.5811], ["Na", "4e", 0.3369, 0.6556, 0.2583], ["Na", "4e", 0.3411, 0.1633, 0.9187], ["Na", "4e", 0.4131, 0.0156, 0.5881], ["Si", "4e", 0.0109, 0.1385, 0.5834], ["P", "4e", 0.019, 0.181, 0.4348], ["P", "4e", 0.2596, 0.7422, 0.4207], ["P", "4e", 0.2972, 0.2291, 0.7212]], "relaxed_in": "r²SCAN", "starting_structure": "a calculated one from the Materials Project"}, "values": {"bulk_modulus_GPa": 33.4, "shear_modulus_GPa": 18.9, "young_modulus_GPa": 47.7, "poisson_ratio": 0.26, "elastically_stable": true, "elastic_constants_GPa": {"C11": 64.6, "C12": 19.5, "C13": 26.8, "C22": 52.3, "C23": 21.5, "C33": 53.2, "C44": 20.8, "C55": 19.8, "C66": 25.0, "C15": 2.5, "C25": -1.2, "C35": -10.1, "C46": -1.1}, "density_g_per_cm3": 2.09, "hydrostatic_bulk_modulus_GPa": 32.9, "bulk_modulus_bounds_GPa": [32.9, 34.0], "shear_modulus_bounds_GPa": [17.9, 19.9], "universal_anisotropy_index": 0.61, "bulk_over_shear_modulus": 1.77, "young_moduli_along_x_y_z_GPa": [46.6, 42.0, 32.5], "linear_compressibilities_along_x_y_z_per_TPa": [6.83, 11.9, 11.6], "longitudinal_sound_speed_km_per_s": 5.3, "transverse_sound_speed_km_per_s": 3.01, "mean_sound_speed_km_per_s": 3.34, "debye_temperature_K": 362, "minimum_lattice_thermal_conductivity_W_per_m_K": 0.83}, "ground_state": {"method": "r²SCAN", "program": "dft", "energy_above_hull_meV_per_atom": 0, "magnetic_order": "none"}, "run_times": {"this_property": ["r²SCAN relaxation in a fixed cell for the elastic constants, 7 runs (36 atoms, 36 k-points): from 26 s (4 steps) to 47 s (5 steps) on 16 vCPUs, summing to 4.2 min.", "r²SCAN relaxation in a fixed cell for the elastic constants, 2 runs (36 atoms, 36 k-points): 65 s (3 steps) and 1.9 min (4 steps) on 4 vCPUs (Intel Xeon 6975P-C).", "Together these used 80 vCPU-minutes."]}}